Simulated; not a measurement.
{"formula": "HfZrNiCu", "space_group": "Amm2", "property": "optical response and colour of a metal", "method": {"name": "r²SCAN", "program": "dft", "known_error": "In our tests on 21 metals, its reflectance near 633 nm missed the measured one by 4 percentage points in the median, but by 19 to 28 in copper, TiN and AuAl₂, and in an earlier test by 38 in VN."}, "notes": ["The spectrum is that of independent particles, without local fields or spin–orbit coupling. The free electrons' damping isn't calculated, but taken as 0.1 eV. The transitions between bands are smeared by 0.1 eV, and their lifetimes, which would smooth peaks and dips, are left out.", "A reflectance is a flat surface's at normal incidence, and the colour is that of its mirror reflection in daylight. They and ε are means over polarisations. The film is free-standing and has that mean ε, and the sunlight is AM1.5G. The sphere is far smaller than the wavelength, and a value for a range is a mean over photon energy.", "r²SCAN puts the filled d bands of Cu too high, so any transitions from them begin too low, in a true metal by some tenths of an eV. These are the figures of the magnetic order that is given, and can change much with that order. The plasma energy and colour can be far off if the moments are false.", "The lowest plasmon is taken as the first energy at which ε₁ rises through zero with an ε₂ under 2, or under 5 if that zero is sharp. The strongest peak of energy loss can lie far higher. Over 8 eV ε₁ often grazes zero, so the plasmon can be many eV wide, and another zero could have counted. Its energy hasn't been tested against measurement."], "caution": "The crystal's structure or ground state is in some doubt; see the notes after the results.", "values": {"unscreened_plasma_energy_of_free_electrons_eV": 3.25, "least_unscreened_plasma_energy_over_polarisations_eV": 2.94, "polarisation_of_plasmon_and_onset": "along b", "lowest_plasmon_eV": 15.03, "interband_onset_eV": null, "reflectance_percent": {"450 nm": 46, "550 nm": 52, "633 nm": 56, "650 nm": 57}, "permittivity_at_633_nm": {"ε1": -3.4, "ε2": 18}, "interband_ε2": {"0.5 eV": 72, "0.75 eV": 51, "1 eV": 42, "1.25 eV": 35, "1.5 eV": 28, "2 eV": 17, "3 eV": 14, "5 eV": 9.1}, "plasmonic_quality_−ε1/ε2_at_633_nm": 0.19, "colour_CIELAB": {"L*": 77, "a*": -1, "b*": 6, "C*": 6}, "sunlight_absorbed_by_an_opaque_piece_percent": 41, "daylight_through_a_10_nm_film_percent": 27, "width_of_hyperbolic_range_eV": 0.0, "absorption_of_a_small_sphere_in_water_um2_per_um3": {"400 to 700 nm": 16, "700 to 1350 nm": 4.9}, "mean_interband_ε2_from_800_to_2500_nm": 44}, "structure": {"cell": {"a": 4.091, "b": 3.259, "c": 10.044}, "sites": [["Hf", "2a", 0, 0, 0], ["Zr", "2b", 0.5, 0, 0.2854], ["Ni", "2b", 0.5, 0, 0.5608], ["Cu", "2a", 0, 0, 0.7176]], "relaxed_in": "r²SCAN", "starting_structure": "a calculated one from the Alexandria database"}, "ground_state": {"method": "r²SCAN", "program": "dft", "energy_above_hull_meV_per_atom": 45, "magnetic_order": "ferromagnetic", "kind_of_order_is_decided_in_this_method": false}, "notes_on_the_results": {"notes": ["The free electrons' plasma energy is 3.25 eV (2.9 along a, 3.8 along b and 3.0 along c). The plasmon is given for light polarised along b, where the crystal conducts best. That polarisation's ε₁ first rises through zero at 0.86 eV, but with an ε₂ of 49 that is too damped to count as a plasmon. The lowest zero that is sharp, or has little loss, is the plasmon at 15.03 eV.", "For light polarised along b, the ε₂ of the transitions between bands is already over 1 at 0.3 eV, the lowest energy that is looked at, so no onset is given. A clear window, in which it stays under 1 just above the plasmon, is looked for only where the plasmon lies under 5 eV.", "At 633 nm, by axis, ε is 0.77 + 16i along a, −7.1 + 20i along b and −3.9 + 18i along c. Depending on the polarisation, it reflects 49% along a, 61% along b and 57% along c, a contrast of 12 points.", "The absorption of a small sphere of it in water has no strong, clear peak between 0.5 and 5 eV, but rises to 56 μm² per μm³ by 5 eV. The sphere's plasmon needs ε₁ near −3.5 and a small ε₂.", "From 1.73 eV to 3.47 eV, ε₁ is negative for one polarisation and positive for another, and that is the widest of several such stretches. But to count as hyperbolic it has to be larger in size than ε₂ in both, and no such range is 0.05 eV wide. Within that stretch it comes nearest at 2.39 eV, where ε is 4.0 + 15i along a, −4.5 + 17i along b and −3.9 + 15i along c.", "The remaining notes are on the crystal's structure and ground state.", "The magnetic order is undecided, since a rougher run with opposed spins, which are slight within the atomic spheres, ended near or below parallel spins and wasn't followed up. DFT often gives a metal weak moments that the real one lacks, so this one's may not be real."]}, "run_times": {"this_property": ["r²SCAN single point with independent-particle optics (4 atoms, 3,072 k-points, 75 bands, k·p interpolation between the k-points, spin-polarised): 96 s on 16 vCPUs (AMD EPYC)."]}}